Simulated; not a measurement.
{"step": "CH3CH2OH* → CH3CHOH* + H*", "covered_by": "hfac*, 2 in the cell, or 1.3 a nm²", "abbreviations": {"hfac": "hexafluoroacetylacetonate, C5HO2F6"}, "face": "Rh(111)", "about": "Part of a network of reactions for the thermal atomic layer deposition of Rh on itself. The slab was cut from the crystal at rev-vdW-DF2's lattice (a = 3.811 Å), and is 6.6 Å thick, with its lowest 50% of atoms held. In rev-vdW-DF2's tests of this slab with Cl, CO and an adatom, a finer k-mesh than the energies' moved an energy of adsorption by up to 0.01 eV (0.6%), a wider cell (where the site was the same) by 0.04 eV (2.1%), and more held layers by 0.06 eV (3.0%), where the percentages are of those energies' mean size. The clean slab has no moment in rev-vdW-DF2, but r²SCAN+rVV10 has a magnetic state that is 3 meV an atom lower, which isn't used.", "method": "Plane-wave PAW DFT in our DFT code. rev-vdW-DF2 made the structures and vibrations, from starts that learned potentials proposed, and r²SCAN+rVV10, optB88-vdW and RPBE are single points on those structures. optB88-vdW is close kin to rev-vdW-DF2, so their agreement shows little. RPBE has no dispersion, so it binds large fragments too weakly, to the slab and to each other. A star marks what is adsorbed. Energies are electronic, with no zero-point energy unless they say so. PET-MAD ran with D3 dispersion. The slab is Rh100, with its lowest 50 atoms held, in a cell of 1.57 nm² by 25 Å, with a dipole correction. Its k-mesh is 2×2 shifted for structures and 3×3 for energies, which are extrapolated from a Gaussian smearing of 0.2 eV. Each energy had a search for lower electronic states. rev-vdW-DF2's also tested for a magnet, and the other methods have spin only where it found one. In a bond or a structure the slab's atoms are marked (s) and the layer's (l), and z is from the slab's highest atom under the layer alone. Atoms count as bonded within 1.22 times the sum of their covalent radii plus 0.1 Å, and hollows of different stacking aren't told apart. Wavenumbers are with the slab held still, so by the reduced mass the stretch of a bond to one of its atoms is too low, by up to about half where that atom is much the lighter. The layer is held still too, so the stretch of a heavy atom's bond to one of its light atoms can be several times too low. The layer's copies are spectators, and whatever the equation names is added to them. Every structure has that same count, which stay whole on the slab but are arranged anew, and its energy is taken against the layer alone, as its own search arranged it, which needn't be the lowest way. What is added can squeeze the spectators into the rest of a small cell, which can cost more than on a wide face at this coverage. Only a metal atom that is added, bare or in a complex, may bond to spectators, and not if one of its ligands is their like. Any other bond to one counts as another species, and so as another step. Whether such a layer would form, or last at a process's temperature, isn't tested here. Each reactant and product is at its lowest found, in a cell of its own with the whole layer.", "the_layer_alone_in_rev-vdW-DF2": {"copies_by_their_bonds": {"C to 1 Rh (×3); O to 1 Rh; O to 2 Rh": 2}}, "search": "The learned potential PET-MAD began 18 scans and 40 guesses with the bonds half made, tried tops in 112 further arrangements of the spectators, and refined the lowest. DFT tried 3 of its lowest paths, and a lower one may exist. Moves between sites, of the spectators too, are taken to be faster than the step.", "known_errors": ["Against 15 barriers of small molecules on Ru, Rh, Ir and NiAl, derived from measurements (three are those of functionals that match molecular beams, one of them RPBE), the mean absolute error was 0.41 eV (46% of the mean size) in rev-vdW-DF2, 0.50 (55%) in r²SCAN+rVV10, 0.35 (39%) in optB88-vdW and 0.16 (18%) in RPBE. On average rev-vdW-DF2 put the 7 from the gas 0.56 eV (77%) too low, the 5 splittings on the surface 0.29 eV (31%) too low and the 3 recombinations 0.28 eV (22%) too high. In rev-vdW-DF2, 29 differences between them of over 0.2 eV (0.87 on average) were 58% off, and 86% had the right sign. So rev-vdW-DF2 missed our pass mark (0.2 eV and 25%, with differences under 50% off and 85% right in sign). RPBE met it. Trends between faces are barely tested. No measured case had a halogen, a precursor or a large ligand, or was on Mo or a silicide.", "That check is of clean faces. Among spectators only two values were checked, water's binding among O on Ru and CO's barrier to burning among O on Rh (with 0.44 of a layer, against the measured 0.5), and the mean absolute error was 0.18 eV (20% of the mean size) in rev-vdW-DF2, 0.33 (37%) in r²SCAN+rVV10, 0.18 (21%) in optB88-vdW and 0.27 (30%) in RPBE. These are too few for a pass.", "A lower arrangement may exist. A fragment that is no step's reactant has seldom had such a start.", "Of 161 random states and tops on covered faces, a search twice as long from another seed found one lower by over 0.1 eV for 29 (18%), by 1.12 eV at most, and only a higher one for 25. It found one for 1 of the 2 that had none.", "In 14 random cases with no spin in the narrower cells, VASP's r²SCAN+rVV10 gave the saddles' heights over their two ends within 0.008 eV of this program's on average (1.0% of their mean size), and 0.04 eV at worst."], "outcome": "The top is a saddle that was converged on DFT's forces, with a negative curvature along its mode. DFT relaxations from its two sides gave the structures before and after it. Those could stop at 0.05 eV/Å, so either may be a shelf and no true minimum.", "top_above_the_reactants_eV": {"covered": {"rev-vdW-DF2": 0.8, "r²SCAN+rVV10": 0.81, "optB88-vdW": 0.93, "RPBE": 0.82, "range": "0.13 eV, 15% of their mean size (0.13 eV without RPBE)"}, "clean": {"rev-vdW-DF2": 0.68, "r²SCAN+rVV10": 0.71, "optB88-vdW": 0.77, "RPBE": 0.73}}, "top_above_the_free_molecule_eV": {"covered": {"rev-vdW-DF2": -0.42, "r²SCAN+rVV10": -0.63, "optB88-vdW": -0.4, "RPBE": 0.64, "range": "1.27 eV, 243% of their mean size (0.23 eV without RPBE)", "signs": "differ, but only by RPBE's"}, "clean": {"rev-vdW-DF2": -0.08, "r²SCAN+rVV10": -0.24, "optB88-vdW": -0.04, "RPBE": 0.78}}, "top_above_the_products_eV": {"covered": {"rev-vdW-DF2": 0.75, "r²SCAN+rVV10": 0.83, "optB88-vdW": 0.79, "RPBE": 0.62, "range": "0.21 eV, 28% of their mean size (0.08 eV without RPBE)"}, "clean": {"rev-vdW-DF2": 0.81, "r²SCAN+rVV10": 0.94, "optB88-vdW": 0.81, "RPBE": 0.61}}, "reaction_energy_eV": {"covered": {"rev-vdW-DF2": 0.06, "r²SCAN+rVV10": -0.02, "optB88-vdW": 0.13, "RPBE": 0.2, "range": "0.22 eV, 215% of their mean size (0.15 eV without RPBE)", "signs": "too near zero to tell"}, "clean": {"rev-vdW-DF2": -0.14, "r²SCAN+rVV10": -0.23, "optB88-vdW": -0.05, "RPBE": 0.11}}, "rise_of_the_top_from_the_clean_face_eV": {"rev-vdW-DF2": -0.34, "r²SCAN+rVV10": -0.39, "optB88-vdW": -0.36, "RPBE": -0.14, "range": "0.25 eV, 81% of their mean size (0.05 eV without RPBE)", "signs": "agree"}, "rates": {"about": "By transition-state theory, at kT/h over the highest in free energy of the top and the two sides, with no tunnelling, diffusion or count of equivalent paths. Where two fragments meet, a constant is per site, and is to be multiplied by both coverages. The adsorbate's atoms vibrate harmonically on a rigid slab, with imaginary modes and those under 50 cm⁻¹ raised to that, which understates the entropy of what is loosely bound. They leave out the layer's own vibrations and the entropy of its arrangements.", "°C": [200, 300, 400], "forward": {"rev-vdW-DF2_zero_point_change_to_the_top_eV": -0.17, "rev-vdW-DF2_prefactor_over_the_top_at_300_°C_per_s": "3.1e+12", "log10_rate_constant_per_s": {"rev-vdW-DF2": [5.7, 7.0, 7.8], "r²SCAN+rVV10": [5.6, 6.9, 7.8], "optB88-vdW": [4.4, 5.9, 6.9], "RPBE": [5.6, 6.8, 7.7], "range": [1.3, 1.1, 0.9], "range_without_RPBE": [1.3, 1.1, 0.9]}}, "backward": {"rev-vdW-DF2_zero_point_change_to_the_top_eV": 0.0, "rev-vdW-DF2_prefactor_over_the_top_at_300_°C_per_s": "1.0e+13", "log10_rate_constant_per_s": {"rev-vdW-DF2": [5.0, 6.5, 7.5], "r²SCAN+rVV10": [4.2, 5.8, 6.9], "optB88-vdW": [4.6, 6.1, 7.1], "RPBE": [6.4, 7.6, 8.4], "range": [2.2, 1.8, 1.5], "range_without_RPBE": [0.8, 0.7, 0.6]}}, "from_the_gas": {"about": "Of an ideal gas that is trapped at every collision, and then either leaves or takes this step, on 15 sites a nm². It assumes a free way to where the path begins, which may be a ready hole in the layer, so the real chance may be orders of magnitude lower.", "collisions_per_site_and_s_at_10_Pa": [12000.0, 11000.0, 10000.0], "log10_chance_per_collision_if_the_way_in_is_free": {"rev-vdW-DF2": [-0.1, -0.3, -0.7], "r²SCAN+rVV10": [0.0, 0.0, 0.0], "optB88-vdW": [-0.1, -0.4, -0.8], "RPBE": [-10.4, -9.3, -8.5], "range": [10.4, 9.3, 8.5], "range_without_RPBE": [0.1, 0.4, 0.8]}}}, "in_rev-vdW-DF2": {"apart": {"CH3CH2OH*": "O to 1 Rh", "CH3CHOH*": "C to 1 Rh; O to 1 Rh", "H*": "H to 3 Rh"}, "along_the_path": {"before": {"eV_against_the_top_on_the_structures_mesh": -0.74, "parting_C5–H7_Å": 1.11, "bonded": "O to 1 Rh"}, "top": {"eV_against_the_top_on_the_structures_mesh": 0.0, "parting_C5–H7_Å": 1.51, "bonded": "C to 1 Rh; H to 1 Rh; O to 1 Rh"}, "after": {"eV_against_the_top_on_the_structures_mesh": -0.61, "parting_C5–H7_Å": 2.44, "bonded": "C to 1 Rh; H to 3 Rh; O to 1 Rh"}}, "at_the_top": {"bonds_to_the_slab_Å": {"C5–Rh(s)": [2.29], "H7–Rh(s)": [1.65], "O8–Rh(s)": [2.27]}, "own_bonds_Å": {"C1–H2": 1.1, "C1–H3": 1.1, "C1–H4": 1.1, "C1–C5": 1.52, "C5–H6": 1.1, "C5–O8": 1.43, "O8–H9": 1.0}, "bader_charge_e": 0.13, "bader_charges_e": {"C1": 0.04, "H2": 0.03, "H3": 0.03, "H4": 0.03, "C5": 0.34, "H6": 0.07, "H7": 0.01, "O8": -1.03, "H9": 0.61}, "work_function_eV": {"the_layer_alone": 5.93, "with_it": 5.54}, "wavenumbers_cm-1": "876i 72 108 169 212 245 259 381 455 561 780 836 915 1017 1037 1092 1256 1336 1357 1418 1431 1757 2939 2962 3009 3025 3188", "to_the_nearest_spectators_Å": ["H9–O(l) 1.74", "O8–O(l) 3.20"], "structure_Å": "C1 0.00 0.00 3.19; H2 -1.09 0.11 3.19; H3 0.31 -0.42 4.16; H4 0.46 0.99 3.07; C5 0.41 -0.95 2.08; H6 -0.03 -1.94 2.20; H7 0.07 0.13 1.08; O8 1.84 -1.04 1.98; H9 2.11 -1.99 2.12; Rh(s) -0.28 -0.97 -0.10; Rh(s) 2.36 -0.93 -0.22; O(l) 2.51 -3.57 1.50; O(l) 4.79 0.12 1.53"}}, "notes": ["Some of the clean face's values are from a cell of another width."], "doubts": ["The barrier to getting through the layer from the gas has no estimate here, and may be what limits this step."], "run_times": ["a search for a fragment's layers with the learned potential PET-MAD (184 atoms): 4,902 s on 16 vCPUs (AMD EPYC).", "anneals by molecular dynamics, and relaxations with a learned potential, and not DFT (128 atoms): 99 s on one shared H100.", "relaxations with a learned potential, and not DFT (128 atoms): 2 s on one shared H100.", "rev-vdW-DF2 relaxation of a slab in our DFT code, 4 runs (128 atoms): 282 to 428 s each on 16 vCPUs (AMD EPYC).", "rev-vdW-DF2 single point on a slab in our DFT code, with a search for lower electronic states, 4 runs (128 to 137 atoms): 104 to 2,424 s each on 16 vCPUs (AMD EPYC, Intel Xeon).", "a search for a fragment's poses with the learned potential PET-MAD (109 atoms): 846 s on 16 vCPUs (AMD EPYC).", "a search for a step's saddles with the learned potential PET-MAD, 2 runs (109 to 137 atoms): 1,495 to 3,306 s each on 16 vCPUs (AMD EPYC, Intel Xeon).", "a search for a fragment's poses among spectators with the learned potential PET-MAD (137 atoms): 1,011 s on 16 vCPUs (Intel Xeon).", "rev-vdW-DF2 search for a saddle and its ends in our DFT code, with the learned potential PET-MAD choosing the steps (137 atoms): 1,988 s on 16 vCPUs (AMD EPYC).", "r²SCAN+rVV10 single point on a slab in our DFT code, with a search for lower electronic states, 2 runs (128 to 137 atoms): 762 to 1,547 s each on 16 vCPUs (Intel Xeon).", "optB88-vdW single point on a slab in our DFT code, with a search for lower electronic states, 2 runs (128 to 137 atoms): 134 to 548 s each on 16 vCPUs (AMD EPYC, Intel Xeon).", "RPBE single point on a slab in our DFT code, with a search for lower electronic states, 2 runs (128 to 137 atoms): 91 to 293 s each on 16 vCPUs (AMD EPYC, Intel Xeon).", "rev-vdW-DF2 force constants of an adsorbate by finite differences in our DFT code, 2 runs (137 atoms): 2,070 to 2,708 s each on 16 vCPUs (Intel Xeon)."]}